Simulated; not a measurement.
{"formula": "ZnSc2S4", "space_group": "Fd-3m", "property": "surface energy and band edges", "of": {"face": "(1 1 1)", "termination": "half a plane of Sc, with Zn at 0.76 Å beneath it as cut"}, "method": {"name": "r²SCAN on a slab, with HSE06 for the band edges that are marked so", "program": "dft", "known_error": "In our tests on ten faces, ionisation energies were on average 0.4 eV off in HSE06 and 0.8 in r²SCAN, and up to 1.1 and 1.7 too low (MgO), and seven faces' affinities 0.3 and 0.4 eV off on average, and up to 0.9 and 1.2; the surface energy is untested."}, "notes": ["The cut leaves half of one plane on each side, and a face that ends in a whole plane can have very different values.", "The cut breaks 6.3 Sc–S (2.58 Å) and 4.2 Zn–S (2.35 Å) bonds per nm², for the two new faces together.", "The slab is bare and stoichiometric. A learned potential (PET-OMat) chose its cut and starting positions, from which r²SCAN relaxed it, with its middle held. A reconstruction may have been missed."], "caution": "The crystal's structure or ground state is in some doubt; see the notes after the results.", "values": {"surface_energy_J_per_m2": 0.84, "ionisation_energy_eV": 4.84, "electron_affinity_eV": 3.9, "ionisation_energy_hse06_eV": 5.16, "electron_affinity_hse06_eV": 3.6, "gap_at_face_eV": 0.93, "tensile_surface_stress_averaged_over_directions_N_per_m": -0.4, "outer_atoms_move_out_from_slab_middle_A": {"Sc": -0.37}}, "structure": {"origin_choice": 2, "cell": {"a": 10.491}, "sites": [["Zn", "8a", 0.125, 0.125, 0.125], ["Sc", "16d", 0.5, 0.5, 0.5], ["S", "32e", 0.2545, 0.2545, 0.2545]], "relaxed_in": "r²SCAN", "starting_structure": "a calculated one from the Materials Project", "slab": {"atoms": 84, "thickness_A": 18.2, "surface_cell": {"a": 7.42, "b": 12.85, "gamma": 90.0}}}, "ground_state": {"method": "r²SCAN", "program": "dft", "energy_above_hull_meV_per_atom": 3, "magnetic_order": "none"}, "notes_on_the_results": {"notes": ["The remaining notes are on the crystal's structure and ground state.", "Learned potentials relaxed some other structures of this formula and put them higher, and DFT didn't calculate them, so one may still be lower.", "At its size, the gap in r²SCAN is typically 20 to 40% too narrow, by our tests, and can be under half the real one."]}, "run_times": {"this_property": ["The learned potential PET-OMat, first guess at the structure, which DFT may not use (14 atoms): 10 s on 4 vCPUs (AMD EPYC).", "The learned potential PET-OMat, screening and relaxations of candidate slabs, 3 runs (at most 128 atoms): from 66 s (1 face) to 5.4 min (8 faces) on 16 vCPUs, summing to 7.6 min.", "r²SCAN single point, 15 runs: from 21 s (56 atoms, 6 k-points, cell with vacuum) to 4.7 min (84 atoms, 32 k-points, cell with vacuum) on 16 vCPUs (AMD EPYC), summing to 15 min.", "r²SCAN single point, 3 runs: from 24 s (14 atoms, 120 k-points) to 50 s (42 atoms, 6 k-points, cell with vacuum) on 4 vCPUs (AMD EPYC), summing to 1.9 min.", "r²SCAN relaxation in a fixed cell, 6 runs (cell with vacuum): from 29 s (42 atoms, 9 k-points, 7 steps) to 2.4 min (84 atoms, 6 k-points, 8 steps) on 16 vCPUs (AMD EPYC), summing to 5.9 min.", "r²SCAN single point with band energies, 3 runs (bands at 14 k-points, cell with vacuum): from 76 s (70 atoms, 12 k-points) to 2.1 min (84 atoms, 8 k-points) on 16 vCPUs (AMD EPYC), summing to 5.5 min.", "r²SCAN single point with band energies (14 atoms, 4×4×4 k-mesh, bands at 1 k-point): 8 s on 4 vCPUs (AMD EPYC).", "HSE06 single point (14 atoms, 4×4×4 k-mesh): 22 s on 16 vCPUs (AMD EPYC).", "HSE06 single point, 3 runs (6 k-points, cell with vacuum): from 1.7 min (42 atoms) to 4.0 min (56 atoms) on 16 vCPUs (AMD EPYC), summing to 8.9 min.", "Together these used 12 vCPU-hours.", "These runs were for 4 cuts of its faces together."]}}